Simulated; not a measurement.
{"title": "K dissolved in Au", "series": ["Guests in Au, on the host's site", "K in elemental metals, on the host's site"], "method": "Plane-wave PAW DFT in our DFT code, in a neutral periodic cell of the ideal crystal, of fixed size, at 0 K, with no zero-point energy or spin–orbit coupling. The learned potential PET-MAD-S 1.6 proposed starting structures, and gives none of the values. r²SCAN relaxed them with quicker settings: a 2×2×2 k-mesh, a smearing of 0.2 eV, coarser grids, larger cores for a host's late metals, and plane waves that fade out around 390 eV. r²SCAN's energies are single points at those structures, on a 6×6×6 mesh (interpolated from a coarser one) with that cutoff at 450 eV and a search for lower electronic and magnetic states, and are extrapolated from a smearing of 0.1 eV to none. PBEsol, RPBE and optB86b-vdW gave single points on the coarse mesh, with spin only where r²SCAN has moments and with those structures stretched to each one's own lattice, and take r²SCAN's correction for the mesh.", "definitions": "A solution energy is that of putting one guest atom in the crystal, and is positive where that costs energy. The guest comes from body-centred cubic K. A removed host atom joins the host. A relaxation volume is by how much the defect would swell a free crystal, from the cell's pressure. The strain energy is roughly what that swelling would take off the solution energy, and hasn't been taken off. A route's highest saddle includes the making of any vacancy, and so is its activation energy in equilibrium, along its easiest direction. Routes and sites that aren't listed aren't compared, and may be lower.", "known_errors": "These solution energies haven't been checked against measurements. In metals, solutes' activation energies by vacancies were on average 6% off the measured ones, and their differences 74%. That misses our mark for the differences. In tests, a final mesh 1.6 times as dense moved 9 solution energies by 0.03 eV on average (0.9% of their size, and 0.06 eV at most). Cells of twice the size moved 15 solution energies by 0.05 eV on average (1.4% of their size, and 0.19 eV at most). VASP in our DFT code's place moved 9 solution energies by 0.01 eV on average (0.3% of their size, and 0.03 eV at most).", "host": {"name": "Au", "structure": "face-centred cubic", "space_group": "Fm-3m (225)", "r²SCAN lattice constants, Å": [4.125, 4.125, 4.125], "r²SCAN bulk modulus, GPa": 154, "supercell": "108 sites, at least 12.37 Å from their images"}, "sites": {"on the Au site": {"solution energy, eV": {"r²SCAN": 0.6, "PBEsol": 0.89, "RPBE": 0.77, "optB86b-vdW": 0.57}, "agreement": "r²SCAN, PBEsol, RPBE and optB86b-vdW put it from 0.57 to 0.89 eV, a spread of 53% of r²SCAN's value.", "in r²SCAN": {"guest's nearest atoms' distances, Å": {"Au": [3.02, 3.02, 3.02, 3.02, 3.02, 3.02, 3.02, 3.02, 3.02, 3.02, 3.02, 3.02]}, "guest's Bader charge, e": 0.68, "guest's Bader volume, Å³": 13.7, "guest's moment, μB": 0.0, "relaxation volume, Å³": 11.5, "those distances in the perfect crystal, Å": {"Au": [2.92, 2.92, 2.92, 2.92, 2.92, 2.92, 2.92, 2.92, 2.92, 2.92, 2.92, 2.92]}, "guest's distance from the site, Å": 0.0, "largest move of a host atom, Å": 0.1, "strain energy of the fixed cell, eV": 0.03, "atoms around the guest (x y z from it, Å)": "Au -2.13 2.13 0.00; Au -2.13 -2.13 0.00; Au 2.13 0.00 2.13; Au -2.13 0.00 -2.13; Au -2.13 0.00 2.13; Au 0.00 -2.13 2.13; Au 2.13 2.13 0.00; Au 2.13 0.00 -2.13; Au 2.13 -2.13 0.00; Au 0.00 -2.13 -2.13; Au 0.00 2.13 -2.13; Au 0.00 2.13 2.13"}}}, "compared": {"each route's highest saddle over the guest on its lowest site, or in a pair with a vacancy where that lies lower, eV": {"by vacancies": {"r²SCAN": 0.51, "PBEsol": 0.88, "RPBE": 0.49, "optB86b-vdW": 0.77}}, "such a pair's depth under the lowest site, with its vacancy paid for and with no clusters, eV": {"on Au sites": {"r²SCAN": -0.02, "PBEsol": -0.28, "RPBE": 0.16, "optB86b-vdW": -0.27}}}, "run_times": ["r²SCAN relaxation of the perfect supercell, in our DFT code (108 atoms): 112 s on 16 vCPUs (AMD EPYC).", "r²SCAN single points at the full cutoff, on the fine mesh with a search for lower electronic states, and on the coarse mesh, in our DFT code, 2 runs (108 atoms): 38 to 39 s each on one H100.", "single points in PBEsol, RPBE, optB86b-vdW, in our DFT code, 2 runs (108 atoms): 15 to 16 s each on one H100.", "relaxations of a reference crystal or molecule in each functional, in our DFT code, 4 runs (1 to 2 atoms): 7 to 15 s each on 8 vCPUs (AMD EPYC, Intel Xeon).", "a search for single sites' forms with the learned potential PET-MAD-S 1.6, which only proposes structures (108 atoms): 93 s on 4 vCPUs (AMD EPYC).", "r²SCAN relaxations of one site, in our DFT code (108 atoms): 154 s on 8 vCPUs (AMD EPYC 9755)."]}